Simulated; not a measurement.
{"property": "capture of carriers at a defect's level", "host": "monoclinic HfO₂", "formula": "HfO2", "space_group": "P2_1/c", "defect": "S on a site of O next to Ta on a site of Hf", "symbol": "S_O–Ta_Hf", "level": "(-1/-2)", "lies_on": "site 2 of O's 2 kinds (3 Hf at a mean 2.08 Å in the crystal)", "series": ["Capture at the levels of S_O–Ta_Hf in monoclinic HfO₂", "Capture at the (-1/-2) level of S_O in monoclinic HfO₂, alone and with a neighbouring defect", "Capture at the (-1/-2) level of Ta_Hf in monoclinic HfO₂, alone and with a neighbouring defect"], "method": "Every value is calculated by DFT, and not measured, in our plane-wave PAW DFT code. Each is under its method's name: the screened hybrid HSE06; DD-r²SCAN, which is r²SCAN with a share of 1/ε∞ = 0.22 of unscreened exact exchange; the middle-range hybrid HISS; or plain r²SCAN, whose gap is too narrow. The cell has 144 sites, on r²SCAN's lattice, with one mean-value k-point and smooth cutoffs centred on 510 eV (HSE06 and HISS) and 540 eV (DD-r²SCAN and r²SCAN). Each charge's start came from a search of many sites, shapes and spins in r²SCAN and HSE06, on an earlier build. HSE06 relaxed those starts. To find two states that a downhill path joins, one charge's structure is then given the other charge and relaxed. Each method relaxed both states at those spins, and followed each along the line through the minima, with closed shells kept unpolarised. Lower electronic states were searched for at both minima's structures, and not at the other points. The points take a looser SCF tolerance than the default, which moved a test's energy by under 0.2 meV. Where the carrier leaves its orbital on the defect, the difference of the two curves is extended as a straight line. Levels have Kumagai and Oba's correction (Phys. Rev. B 89, 195205), and count from that method's own band edges. The ions beyond the cell are added, as a second vibration that a point charge displaces, to the relaxation energies, Huang–Rhys factors, light, barriers and cross-sections. Cross-sections follow Alkauskas, Yan and Van de Walle (Phys. Rev. B 90, 075202), on each method's anharmonic curves. All take HSE06's electron–phonon coupling with the bands within 26 meV of the edge, uncorrected for the cell's charge, and a point charge's Sommerfeld factor at HSE06's harmonic mean mass. That analysis is by our own code. There is no spin–orbit coupling, dispersion term, vibrational entropy or narrowing of the gap by vibrations.", "lab_check": {"result": "This kind missed most of the marks that were set before it was compared with measurements. Only its levels passed. The figures are HSE06's, mostly for Si, Ge and GaN, and no gate oxide or silicon nitride was checked.", "levels": "Passed in HSE06 and DD-r²SCAN, and missed in the other two. 55 of 57 were found, and missed by 0.13 eV on average (10% of the gap), and by up to 0.67. DD-r²SCAN's missed by 0.13, HISS's by 0.18 and r²SCAN's by 0.28. Differences within a host missed by 0.14 eV, which is 90% of their mean size, though those over 0.2 eV had the right sign in 93% of pairs. The only three in oxides (Ga₂O₃ and ZnO) were all about 0.4 eV too shallow (34 to 71% of their depth). HSE06's gaps of GaN and AlN are 8% too narrow, and the other hybrids' 5 to 16% too wide. Oxides' gaps may be further off.", "relaxation_energies": "Missed. 20 were too large by 0.17 eV on average (53% of the measured mean), as an offset and not a factor, and the other hybrids' were larger still. In GaN about 0.07 eV of that comes from how the measured ones are defined. Changes within a host were good to 28%, and those over 0.1 eV had the right sign in 96% of pairs. Ten phonon energies were 37% too low, largely as they leave out the ions beyond the cell.", "light": "Missed. All 16 energies were too low, by 0.45 eV on average (17%; DD-r²SCAN's missed by 12% and HISS's by 11%) and by up to 1.3 in ZnO, though changes over 0.2 eV within a host all had the right sign. Ten widths in GaN were within 11% on average, but their order was unreliable.", "cross_sections": "Missed badly. 30 of 44 got a value. The 16 that release under three times their relaxation energy were off by a median factor of 10, and by up to 10⁵. The other 14 were off by a median factor of about 6,000, and by up to 10¹⁰ or more, nearly all too low, as were all 7 at attractive centres.", "barriers": "Missed. The cross-sections' own had a value for only 11, which missed by 0.02 eV on average, or as much as their size. Of the 16 classical barriers on the curves, 8 were under 0.1 eV, and the rest were 0.12 to 2.3 eV. So a high barrier or a small cross-section here doesn't show that the real capture is slow."}, "known_error": "A random sample, of 69 levels of 25 defects, was repeated in HSE06 in a cell about twice as large, at one k-point. In gaps over 2 eV the levels moved by 0.3% of the gap on average, the relaxation energies by 1.5% of their mean and the barriers by 5% of theirs. In narrower gaps those were 1.3%, 7% and 27%, the last mostly in a few cases. Cross-sections typically moved under twofold, but at worst by over 10⁵ (in Ge). By the later, fuller set of those repeats, about one in nine distances between the minima, and one in seven Huang–Rhys factors, moved by 10% or more. Searching 26 crossings in all coordinates changed their barriers by about 20% of their mean, and lowered 5 by over 0.1 eV. In a small cell, VASP's HSE06 repeated 172 sums of the two relaxation energies to 0.3% of their mean in the wider gaps, and to 0.5% in the narrower. In one more it ended in another electronic state, and was 55% higher. A barrier that rests on an extended curve is rough. Searching 61 defects again, with three times the random moves, found a lower state at 7 of their 183 stable charges (4%).", "definitions": "Q is the mass-weighted distance along the straight line from the higher charge's minimum (x = 0) to the lower's (x = 1). A charge's relaxation energy is its energy at the other's structure above its own minimum. Its phonon energy is from the cell's curvature along Q about that minimum, and its Huang–Rhys factor counts the phonons in its relaxation. A barrier on the curves is the least classical energy at which the two states meet, with the carrier at its band's edge. Tunnelling or a crossing off the line can make a real activation energy far lower, and a repulsive centre's field adds to it. Marcus's is (released − λ)²/4λ, for the mean relaxation energy λ, where the two are within twofold. A capture is inverted if it releases more than the final charge's relaxation energy. Light's energies are vertical ones, between the level and that band's edge. They're given where they lie in the gap and both charges keep the carrier on the defect, and don't show that it glows. A width is at half height, for a Gaussian. It takes one vibration along the line for all those in the cell, and so is narrower than they would give wherever soft and stiff ones both take part. A cross-section is for direct capture by many phonons alone, into one final structure, and is the coefficient over √(3kT/m), with the density-of-states mass. It leaves out capture through excited or hydrogen-like states, other vibrations, Auger capture and light, so a real one can be far larger. The carrier is taken to be in its band, though many oxides trap holes by themselves. A host's atom between the sites, with an empty site beside it, has sometimes just swung aside by about 1 Å, with its bonds whole. A small v is a vacancy.", "notes_with_values_in_HSE06_unless_they_name_another_method": ["In this host HSE06 traps a hole with no defect, about 0.11 eV from its band's edge. So a defect binds one only by as much as its level is deeper than that.", "Some of these results are doubtful; see the notes after them."], "band_gap_eV": {"HSE06": 5.72, "DD-r²SCAN": 6.58, "HISS": 6.58, "r²SCAN": 4.59}, "level_above_valence_band_eV": {"HSE06": 5.63, "DD-r²SCAN": 6.24, "HISS": 6.5, "r²SCAN": 4.75}, "distance_between_the_minima_u½Å": {"HSE06": 2.78, "DD-r²SCAN": 2.98, "HISS": 3.05, "r²SCAN": 2.46}, "longest_move_of_an_atom_Å": {"HSE06": 0.2, "DD-r²SCAN": 0.2, "HISS": 0.21, "r²SCAN": 0.18}, "part_of_each_relaxation_energy_from_ions_beyond_the_cell_eV": 0.28, "states": [{"charge": -1, "net_spin_μB": 2, "structure_in_HSE06": "One S lies 0.70 Å from a 3-fold site of O, with 1 Ta at 2.33 Å, 3 Hf at 2.37 to 3.06 Å and 8 O at 2.68 to 3.03 Å. One Ta lies on a 7-fold site of Hf, with 6 O at 2.14 to 2.23 Å and 1 S at 2.33 Å. Those two atoms are 2.33 Å apart. Only an atom's twelve nearest neighbours are counted, and others may be as near as the last.", "relaxation_energy_eV": {"HSE06": 0.81, "DD-r²SCAN": 0.88, "HISS": 0.93, "r²SCAN": 0.68}, "phonon_energy_meV": {"HSE06": 24, "DD-r²SCAN": 23, "HISS": 24, "r²SCAN": 23}, "Huang_Rhys_factor": {"HSE06": 26.0, "DD-r²SCAN": 29.0, "HISS": 30.0, "r²SCAN": 21.0}}, {"charge": -2, "net_spin_μB": 1, "structure_in_HSE06": "One S lies 0.64 Å from a 3-fold site of O, with 1 Ta at 2.36 Å, 2 Hf at 2.37 to 2.52 Å and 7 O at 2.64 to 3.06 Å. One Ta lies 0.37 Å from a 7-fold site of Hf, with 6 O at 2.10 to 2.34 Å and 1 S at 2.36 Å. Those two atoms are 2.36 Å apart.", "relaxation_is_a_rough_one_from_an_extended_curve_in": "HSE06, DD-r²SCAN, HISS and r²SCAN", "relaxation_energy_eV": {"HSE06": 0.68, "DD-r²SCAN": 0.72, "HISS": 0.76, "r²SCAN": 0.55}, "phonon_energy_meV": {"HSE06": 23, "DD-r²SCAN": 24, "HISS": 24, "r²SCAN": 21}, "Huang_Rhys_factor": {"HSE06": 21.0, "DD-r²SCAN": 22.0, "HISS": 23.0, "r²SCAN": 16.0}}], "electron_capture": {"reaction": "S_O–Ta_Hf(-1) + e⁻ → S_O–Ta_Hf(-2)", "centre": "repulsive", "energy_released_eV": {"HSE06": 0.09, "DD-r²SCAN": 0.34, "HISS": 0.08, "r²SCAN": -0.16}, "barrier_on_the_curves_eV": {"DD-r²SCAN": 0.06}, "Marcus's_barrier_eV": {"HSE06": 0.15, "DD-r²SCAN": 0.07, "HISS": 0.17, "r²SCAN": 0.25}, "absorbed_light_that_frees_the_carrier_eV": {"HSE06": 0.9, "DD-r²SCAN": 1.22, "HISS": 1.01, "r²SCAN": 0.51}, "direct_multiphonon_cross_section_at_300_K_cm²": {"HSE06": 2.4e-18, "DD-r²SCAN": 1e-16, "HISS": 7.4e-19, "r²SCAN": 1.9e-20}, "its_range_among_the_hybrids_in_decades": 2.1, "in_HSE06": {"coupling_eV_per_u½Å": 0.062, "coupling_taken_at": "S_O–Ta_Hf(-2)", "Sommerfeld_factor_at_300_K": 0.009, "coefficient_at_300_K_cm³_per_s": 2.2e-11, "cross_section_cm²": {"150 K": 3.3e-20, "450 K": 1.6e-17}, "its_activation_energy_near_300_K_eV": 0.14}}, "hole_capture": {"reaction": "S_O–Ta_Hf(-2) + h⁺ → S_O–Ta_Hf(-1)", "centre": "attractive", "energy_released_eV": {"HSE06": 5.63, "DD-r²SCAN": 6.24, "HISS": 6.5, "r²SCAN": 4.75}, "barrier_on_the_curves_eV": {"HSE06": "over 2.5", "DD-r²SCAN": "over 2.5", "HISS": "over 2.5", "r²SCAN": "over 2.5"}, "Marcus's_barrier_eV": {"HSE06": "over 2.5", "DD-r²SCAN": "over 2.5", "HISS": "over 2.5", "r²SCAN": "over 2.5"}, "emitted_light_eV": {"HSE06": 4.82, "DD-r²SCAN": 5.36, "HISS": 5.57, "r²SCAN": 4.07}, "its_width_at_0_K_eV": {"HSE06": 0.45, "DD-r²SCAN": 0.46, "HISS": 0.47, "r²SCAN": 0.43}, "doubts_on_the_cross_section": "In HSE06 the capture releases over three times its relaxation energy, where one vibration gives far too little, and other routes usually take over. An attractive centre often captures much faster through its hydrogen-like states.", "direct_multiphonon_cross_section_at_300_K_cm²": {"HSE06": "under 1e-24", "DD-r²SCAN": "under 1e-24", "HISS": "under 1e-24", "r²SCAN": "under 1e-24"}, "in_HSE06": {"coupling_eV_per_u½Å": 0.0068, "coupling_taken_at": "S_O–Ta_Hf(-2)", "Sommerfeld_factor_at_300_K": 30.0}}, "agreement_between_methods": {"the_level_lies": {"in the gap's upper half": "HSE06, DD-r²SCAN and HISS", "outside the gap": "r²SCAN"}, "the_lower_barrier_on_the_curves_is": {"the electron's": "HSE06, DD-r²SCAN, HISS and r²SCAN"}, "the_electron's_capture_is": {"not inverted": "HSE06, DD-r²SCAN, HISS and r²SCAN"}, "the_hole's_capture_is": {"inverted": "HSE06, DD-r²SCAN, HISS and r²SCAN"}, "range_of_λ_among_the_hybrids_as_percent_of_its_mean": 12}, "atoms_in_HSE06": {"orbital_that_takes_the_carrier": "By Löwdin's projections at x = 0.5 and one k-point, which can make like atoms differ, it has 43% on Ta1 (mostly d), 14% on Hf4 (mostly d) and 7% on Hf6 (mostly d), and 6% on the half of the atoms that is furthest from the defect.", "bonds_and_near_distances_that_change_most_Å_from_-1_to_-2": ["O6–Ta1 2.230 → 2.336", "Hf6–O3 2.166 → 2.063", "Hf5–S1 3.229 → 3.313", "Hf3–S1 3.056 → 3.125", "Hf4–O9 2.044 → 2.110", "O3–Ta1 2.163 → 2.227"], "columns": "atom | place at x = 0, in Å from the defect's middle | move to x = 1, in Å | moments at x = 0 and 1, in μB | Bader charges likewise", "nearest_atoms": ["S1 | -1.08 -0.42 0.14 | 0.09 -0.02 -0.03 | 0.07 0.04 | -1.17 -1.16", "Ta1 | 1.08 0.42 -0.14 | 0.07 0.09 -0.06 | 1.26 0.71 | 2.17 1.91", "O1 | 0.20 0.92 -2.02 | 0.01 0.03 -0.01 | 0.02 0.02 | -1.35 -1.36", "O2 | -0.14 2.07 0.48 | -0.07 -0.01 0.05 | 0.04 0.01 | -1.35 -1.34", "O3 | 2.61 1.49 -1.22 | 0.16 0.03 -0.12 | 0.06 0.02 | -1.41 -1.42", "O4 | 2.10 1.39 1.53 | -0.01 0.01 0.06 | 0.06 0.04 | -1.41 -1.41", "O5 | 1.96 -1.25 -1.33 | -0.01 -0.02 0.01 | 0.04 0.01 | -1.41 -1.41", "O6 | 1.54 -1.20 1.32 | 0.02 0.00 0.01 | 0.04 0.03 | -1.40 -1.40", "Hf1 | -2.19 -2.50 0.39 | 0.01 0.03 -0.01 | 0.03 0.02 | 2.65 2.65", "Hf2 | -1.60 -0.09 -2.32 | 0.02 0.00 0.01 | 0.02 0.01 | 2.69 2.68", "O7 | -3.18 -1.30 -1.35 | 0.01 0.01 0.01 | 0.00 0.00 | -1.41 -1.42", "O8 | -1.48 -1.92 2.43 | 0.01 0.01 -0.01 | 0.00 0.00 | -1.36 -1.36", "Hf3 | -2.45 -0.18 2.86 | 0.00 0.00 0.00 | 0.01 0.00 | 2.75 2.75", "Hf4 | 3.08 2.89 0.29 | -0.07 -0.06 -0.02 | 0.06 -0.01 | 2.75 2.59", "Hf5 | -4.22 0.27 -0.14 | 0.01 0.00 0.00 | 0.00 0.00 | 2.77 2.77", "Hf6 | 3.52 -0.14 -2.33 | -0.02 -0.01 0.01 | 0.03 0.00 | 2.76 2.71", "O9 | 4.25 4.41 -0.43 | -0.02 -0.01 -0.01 | 0.00 0.00 | -1.36 -1.37"]}, "curves_in_HSE06": {"columns": "x | Q in u½Å | the cell's energy in eV above its own minimum, of S_O–Ta_Hf(-1) | of S_O–Ta_Hf(-2). Brackets mark a point that the curve leaves out, as one charge's electrons are changing their state there or before it, and a dash one that wasn't obtained.", "points": ["-2.16 | -6.00 | 2.610 | (2.899)", "-1.61 | -4.49 | 1.414 | (1.727)", "-1.08 | -2.99 | 0.611 | (0.945)", "-0.52 | -1.45 | 0.140 | (0.491)", "0.00 | 0.00 | 0.000 | (0.333)", "0.25 | 0.70 | 0.032 | 0.237", "0.50 | 1.39 | 0.129 | 0.114", "0.75 | 2.09 | 0.295 | 0.030", "1.00 | 2.78 | 0.531 | 0.000", "1.54 | 4.30 | 1.306 | 0.164", "2.03 | 5.64 | 2.308 | 0.619", "2.52 | 7.00 | 3.633 | 1.413", "3.02 | 8.40 | 5.335 | 2.613"]}, "host_crystal": {"primitive_cell_Å": ["5.1136 0.0000 -0.0068", "0.0000 5.1816 0.0000", "-0.8647 0.0000 5.2237"], "supercell_matrix": [[-1, 2, -1], [1, 2, 1], [2, -1, -1]], "nearest_image_Å": 12.4, "means_over_directions_in_r²SCAN": {"optical_permittivity": 4.55, "static_permittivity": 17.6, "mean_longitudinal_optical_phonon_meV": 83}, "masses_of_one_band_and_valley_in_HSE06": {"electron": {"density_of_states": 1.6, "harmonic_mean": 1.3}, "hole": {"density_of_states": 3.1, "harmonic_mean": 2.7}}}, "notes_on_the_results": {"notes_with_values_in_HSE06_unless_they_name_another_method": ["In r²SCAN the level lies outside the gap, so one of the two charges would give up its carrier to a band."]}, "run_times": ["HSE06 relaxation and search for lower electronic states in our DFT code, 3 runs (144 atoms): 44 to 56 s each on one H100.", "HSE06 in our DFT code: both charges' relaxations, the points of both curves, and the searches for lower electronic states (144 atoms): 382 s on one H100.", "HSE06 relaxation of the perfect supercell, and band edges in the primitive cell, in our DFT code (144 atoms): 19 s on one H200.", "HSE06 electron–phonon couplings with the band edges in our DFT code (144 atoms): 134 s on one H100.", "DD-r²SCAN in our DFT code: both charges' relaxations, the points of both curves, and the searches for lower electronic states (144 atoms): 447 s on one H100.", "DD-r²SCAN relaxation of the perfect supercell, and band edges in the primitive cell, in our DFT code (144 atoms): 17 s on one H200.", "HISS in our DFT code: both charges' relaxations, the points of both curves, and the searches for lower electronic states (144 atoms): 409 s on one H100.", "HISS relaxation of the perfect supercell, and band edges in the primitive cell, in our DFT code (144 atoms): 49 s on one H200.", "r²SCAN in our DFT code: both charges' relaxations, the points of both curves, and the searches for lower electronic states (144 atoms): 1,810 s on 32 vCPUs (AMD EPYC 9755).", "r²SCAN relaxation of the perfect supercell, and band edges in the primitive cell, in our DFT code (144 atoms): 20 s on 32 vCPUs (AMD EPYC)."]}